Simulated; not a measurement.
{"formula": "ZnBeS2", "space_group": "I-42d", "property": "electronic permittivity and Born charges", "method": {"name": "HSE06 perturbation theory, with the ions held, on the structure from r²SCAN", "program": "dft", "known_error": "In our tests of HSE06 on 19 crystals without moments, the electronic permittivity was typically 2% from the measured one, and at worst 35% too low."}, "notes": ["Those differ slightly, which adds to the error of any difference between the runs, and can by itself fail a check.", "The indices and the reflectance, at normal incidence, hold well below the gap and above the vibrations, and the polarisability is by Clausius and Mossotti's relation. A single permittivity is a mean over directions, and the single index and the reflectance follow from the mean electronic permittivity. The principal indices are listed lowest first, and the birefringence is their spread.", "Tensors have x along a and y in the plane of a and b, and a Born tensor is that of the atom at its site's listed position, with a row for each direction of the field.", "The structure's stability wasn't tested in HSE06.", "The remaining notes are on the crystal's structure and ground state.", "The gap in r²SCAN is typically 20 to 30% too narrow, by our tests."], "caution": "Some of these results are doubtful; see the notes after them.", "structure": {"cell": {"a": 5.152, "c": 10.127}, "sites": [["Zn", "4a", 0, 0, 0], ["Be", "4b", 0, 0, 0.5], ["S", "8d", 0.284, 0.25, 0.125]], "relaxed_in": "r²SCAN", "starting_structure": "a calculated one from the Alexandria database"}, "values": {"electronic_permittivity": 5.08, "refractive_index": 2.25, "principal_refractive_indices": [2.236, 2.261, 2.261], "birefringence": 0.025, "reflectance_below_the_gap": 0.148, "electronic_polarisability_Å3_per_formula_unit": 9.24, "electronic_permittivity_tensor": [[5.11, 0, 0], [0, 5.11, 0], [0, 0, 5.0]], "born_charges_e": [{"site": "Zn", "mean": 1.96, "tensor": [[2.0, -0.07, 0], [0.07, 2.0, 0], [0, 0, 1.88]]}, {"site": "Be", "mean": 1.73, "tensor": [[1.7, 0.09, 0], [-0.09, 1.7, 0], [0, 0, 1.8]]}, {"site": "S", "mean": -1.85, "tensor": [[-1.84, 0, 0], [0, -1.87, 0.17], [0, 0.14, -1.84]]}]}, "ground_state": {"method": "r²SCAN", "program": "dft", "energy_above_hull_meV_per_atom": 13, "magnetic_order": "none"}, "notes_on_the_results": {"notes": ["The field's k-mesh was a little too coarse. So HSE06's response is corrected by two thirds of the change that r²SCAN shows from that mesh to a converged one, since HSE06's electronic permittivity changed by about that share in our tests. Uncorrected, the mean electronic permittivity is 5.04."]}, "run_times": {"this_property": ["HSE06 single point (8 atoms, 16 k-points): 9 s on 16 vCPUs (AMD EPYC).", "HSE06 DFPT permittivity and Born charges with their ground state, 2 runs (8 atoms): 83 s (16 k-points) and 6.2 min (75 k-points) on 16 vCPUs (AMD EPYC).", "r²SCAN DFPT permittivity and Born charges with their ground state (8 atoms, 75 k-points): 71 s on 4 vCPUs (Intel Xeon).", "r²SCAN DFPT permittivity and Born charges with their ground state (8 atoms, 75 k-points, 75-point k-mesh for the density and further k-points of its own for the field's response): 28 s on 4 vCPUs (Intel Xeon).", "Together these used 2.2 vCPU-hours."]}}